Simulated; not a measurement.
{"step": "Ru(C2H5)(Cp)* → Ru(Cp)* + C2H5*", "abbreviations": {"Cp": "cyclopentadienyl, C5H5"}, "face": "Ru(10-11)", "about": "Part of a network of reactions for the thermal atomic layer deposition of Ru on itself. The slab was cut from the crystal at rev-vdW-DF2's lattice (a = 2.711, c = 4.276 Å), and is 6.5 Å thick, with its lowest 50% of atoms held. In rev-vdW-DF2 its surface energy is 10% above that of the lowest face that was tried, (0001). In rev-vdW-DF2's tests of this slab with Cl, CO and an adatom, a finer k-mesh than the energies' moved an energy of adsorption by up to 0.02 eV (1.0%), a wider cell (where the site was the same) by 0.008 eV (0.4%), and more held layers by 0.09 eV (4.8%), where the percentages are of those energies' mean size.", "method": "Plane-wave PAW DFT in our DFT code. rev-vdW-DF2 made the structures and vibrations, from starts that learned potentials proposed, and r²SCAN+rVV10, optB88-vdW and RPBE are single points on those structures. optB88-vdW is close kin to rev-vdW-DF2, so their agreement shows little, and RPBE has no dispersion, so it binds large fragments too weakly. A star marks what is adsorbed. Each fragment is alone in its cell on a clean face, where a film that grows is crowded and rough. Energies are electronic, with no zero-point energy unless they say so. The slab is Ru56, with its lowest 28 atoms held, in a cell of 0.93 nm² by 25 Å, with a dipole correction. Its k-mesh is 2×2 shifted for structures and 3×3 for energies, which are extrapolated from a Gaussian smearing of 0.2 eV. Each energy had a search for lower electronic states. rev-vdW-DF2's also tested for a magnet, and the other methods have spin only where it found one. Wavenumbers are with the slab held still, so by the reduced mass the stretch of a bond to one of its atoms is too low, by up to about half where that atom is much the lighter. Reactants and products are each at their lowest found, and apart, from runs that aren't among those timed here. Atoms count as bonded within 1.22 times the sum of their covalent radii plus 0.1 Å, and hollows of different stacking aren't told apart.", "search": "The learned potential PET-MAD began 18 scans and 40 guesses with the bonds half made, and refined the lowest, which it also tried at 24 other places. Another learned potential climbed from 32 copies of the lowest tops. A second search began from a low pose of Ru(C2H5)(Cp)* that DFT had relaxed, and DFT also tried pulling that apart. DFT tried 5 of the lowest paths, and a lower one may exist. Moves between sites and conformers are taken to be faster than the step. One calculator jumped between all these structures, which is the likely cause of any warning on its trajectory's energy.", "known_errors": ["Against 15 barriers of small molecules on Ru, Rh, Ir and NiAl, derived from measurements (three are those of functionals that match molecular beams, one of them RPBE), the mean absolute error was 0.41 eV (46% of the mean size) in rev-vdW-DF2, 0.50 (55%) in r²SCAN+rVV10, 0.35 (39%) in optB88-vdW and 0.16 (18%) in RPBE. On average rev-vdW-DF2 put the 7 from the gas 0.56 eV (77%) too low, the 5 splittings on the surface 0.29 eV (31%) too low and the 3 recombinations 0.28 eV (22%) too high. In rev-vdW-DF2, 29 differences between them of over 0.2 eV (0.87 on average) were 58% off, and 86% had the right sign. So rev-vdW-DF2 missed our pass mark (0.2 eV and 25%, with differences under 50% off and 85% right in sign). RPBE met it. Trends between faces are barely tested. No measured case had a halogen, a precursor or a large ligand, or was on Mo or a silicide.", "In all 26 whole reactions that were checked against tabulated enthalpies (of metal halides, carbonyls and RuO₄), all four methods put the way from the gaseous precursor to the film too far uphill, by a mean 1.6 to 1.9 eV a molecule (47% to 57% of the mean size). Their spread doesn't show this error, and how it's shared among the steps is unknown.", "A random 162 steps were searched again on PET-MAD alone, about three times as hard and from another seed. In rev-vdW-DF2 its top was over 0.1 eV lower (about 14% of a typical barrier) in 24, and that much higher in 11. Only 10 of the lower ones were converged saddles that lead to the products, and those were at most 0.5 eV lower.", "As a test of the program alone, VASP made r²SCAN+rVV10 single points on the same structures for 1099 steps of smaller fragments without spin. Its barriers differed from our DFT code's by a mean 0.004 eV (0.6% of their mean size), and by at most 0.03."], "outcome": "The top is a saddle that was converged on DFT's forces, with a negative curvature along its mode. DFT relaxations from its two sides gave the structures before and after it. Those could stop at 0.05 eV/Å, so either may be a shelf and no true minimum.", "top_above_the_reactants_eV": {"rev-vdW-DF2": 0.57, "r²SCAN+rVV10": 0.6, "optB88-vdW": 0.58, "RPBE": 0.68, "range": "0.11 eV, 18% of their mean size (0.03 eV without RPBE)"}, "reaction_energy_eV": {"rev-vdW-DF2": -0.45, "r²SCAN+rVV10": -0.47, "optB88-vdW": -0.48, "RPBE": -0.99, "range": "0.54 eV, 90% of their mean size (0.03 eV without RPBE)", "signs": "agree"}, "rates": {"about": "By transition-state theory, at kT/h over the highest in free energy of the top and the two sides, with no tunnelling, diffusion or count of equivalent paths. Where two fragments meet, a constant is per site, and is to be multiplied by both coverages. The adsorbate's atoms vibrate harmonically on a rigid slab, with imaginary modes and those under 50 cm⁻¹ raised to that, which understates the entropy of what is loosely bound.", "°C": [200, 300, 400], "forward": {"rev-vdW-DF2_zero_point_change_to_the_top_eV": -0.04, "rev-vdW-DF2_prefactor_over_the_top_at_300_°C_per_s": "1.5e+12", "log10_rate_constant_per_s": {"rev-vdW-DF2": [6.6, 7.6, 8.3], "r²SCAN+rVV10": [6.2, 7.3, 8.0], "optB88-vdW": [6.4, 7.5, 8.2], "RPBE": [5.4, 6.6, 7.4], "range": [1.2, 1.0, 0.9], "range_without_RPBE": [0.4, 0.3, 0.3]}}, "backward": {"rev-vdW-DF2_zero_point_change_to_the_top_eV": -0.11, "rev-vdW-DF2_prefactor_over_the_top_at_300_°C_per_s": "7.6e+11", "log10_rate_constant_per_s": {"rev-vdW-DF2": [2.2, 3.9, 5.2], "r²SCAN+rVV10": [1.7, 3.5, 4.8], "optB88-vdW": [1.8, 3.6, 4.9], "RPBE": [-4.8, -1.8, 0.3], "range": [7.0, 5.7, 4.9], "range_without_RPBE": [0.5, 0.4, 0.4]}}}, "in_rev-vdW-DF2": {"apart": {"Ru(C2H5)(Cp)*": "Ru to 5 Ru; C to 1 Ru (×4)", "Ru(Cp)*": "Ru to 4 Ru", "C2H5*": "C to 3 Ru; H to 1 Ru (×2)"}, "along_the_path": {"before": {"eV_against_the_top_on_the_structures_mesh": -0.28, "parting_Ru1–C2_Å": 2.42, "bonded": "Ru to 5 Ru; C to 1 Ru (×5)"}, "top": {"eV_against_the_top_on_the_structures_mesh": 0.0, "parting_Ru1–C2_Å": 2.78, "bonded": "Ru to 4 Ru; C to 1 Ru (×5)"}, "after": {"eV_against_the_top_on_the_structures_mesh": -0.03, "parting_Ru1–C2_Å": 3.04, "bonded": "Ru to 4 Ru; C to 1 Ru (×4)"}}, "at_the_top": {"bonds_to_the_slab_Å": {"Ru1–Ru(s)": [2.44, 2.46, 2.5, 2.55], "C2–Ru(s)": [2.15], "C9–Ru(s)": [2.28], "C11–Ru(s)": [2.43], "C15–Ru(s)": [2.4], "C17–Ru(s)": [2.15]}, "own_bonds_Å": {"Ru1–H3": 1.98, "C2–H3": 1.15, "C2–C5": 1.52, "C9–C11": 1.44, "Ru1–C13": 2.1, "C11–C13": 1.46, "C13–C15": 1.47, "C9–C17": 1.48, "C15–C17": 1.5}, "bader_charge_e": -0.51, "bader_charges_e": {"Ru1": 0.22, "C2": -0.19, "C5": 0.01, "C9": -0.15, "C11": -0.12, "C13": -0.15, "C15": -0.15, "C17": -0.13}, "work_function_eV": {"clean": 5.2, "with_it": 3.99}, "d_band_centre_of_the_bonded_atoms_when_clean_eV": -1.38, "largest_move_of_a_slab_atom_Å": 0.22, "wavenumbers_cm-1": "51i 54 94 102 115 134 171 179 184 204 213 249 255 357 387 489 563 586 708 717 738 747 781 822 848 876 901 907 934 975 976 993 1012 1119 1133 1176 1211 1246 1289 1319 1335 1360 1401 1431 2436 2777 2876 2886 2904 2975 3006 3052 3075 3111", "structure_Å": "Ru1 0.00 0.00 1.43; C2 2.67 0.17 2.17; H3 1.63 -0.15 2.53; H4 3.26 -0.68 2.58; C5 3.02 1.48 2.85; H6 2.61 1.54 3.88; H7 2.59 2.36 2.31; H8 4.10 1.63 2.92; C9 -3.03 1.39 1.89; H10 -3.78 2.20 1.97; C11 -1.76 1.51 2.57; H12 -1.37 2.44 2.96; C13 -1.35 0.19 3.02; H14 -0.85 0.01 3.98; C15 -2.23 -0.78 2.36; H16 -2.36 -1.78 2.78; C17 -3.41 -0.03 1.82; H18 -4.39 -0.36 2.20; Ru(s) 1.02 -1.44 -0.26; Ru(s) 1.01 1.46 -0.27; Ru(s) -1.60 -1.43 0.14; Ru(s) -1.58 1.53 0.14; Ru(s) 3.23 0.02 0.10; Ru(s) -3.84 -0.02 -0.28"}}, "doubts": ["Some of these results are doubtful; see the notes after them."], "notes_on_the_results": {"doubts": ["Ru(C2H5)(Cp)* has a ring that lies on the slab, and holds its Ru by only one carbon, so it's well on the way to splitting."]}, "run_times": ["a search for a fragment's poses with the learned potential PET-MAD (74 atoms): 575 s on 16 vCPUs (Intel Xeon).", "a search for a step's saddles with the learned potential PET-MAD, 2 runs (74 atoms): 1,404 to 1,453 s each on 16 vCPUs (AMD EPYC, Intel Xeon).", "rev-vdW-DF2 search for a saddle and its ends in our DFT code, with the learned potential PET-MAD choosing the steps, 4 runs (74 atoms): 397 to 927 s each on 16 vCPUs (AMD EPYC).", "rev-vdW-DF2 relaxation of a slab in our DFT code (56 atoms): 27 s on 16 vCPUs (AMD EPYC).", "rev-vdW-DF2 single point on a slab in our DFT code, with a search for lower electronic states, 3 runs (56 to 74 atoms): 19 to 438 s each on 16 vCPUs (AMD EPYC, Intel Xeon).", "r²SCAN+rVV10 single point on a slab in our DFT code, with a search for lower electronic states, 2 runs (56 to 74 atoms): 107 to 181 s each on 16 vCPUs (AMD EPYC).", "optB88-vdW single point on a slab in our DFT code, with a search for lower electronic states, 2 runs (56 to 74 atoms): 61 to 68 s each on 16 vCPUs (Intel Xeon).", "RPBE single point on a slab in our DFT code, with a search for lower electronic states, 2 runs (56 to 74 atoms): 29 to 46 s each on 16 vCPUs (AMD EPYC).", "searches for saddles and their ends with a learned potential, and not DFT (74 atoms): 26 s on one shared H100.", "rev-vdW-DF2 force constants of an adsorbate by finite differences in our DFT code, 3 runs (74 atoms): 514 to 824 s each on 16 vCPUs (AMD EPYC, Intel Xeon)."]}